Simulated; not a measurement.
{"formula": "Ru3Al2B2", "space_group": "Cmmm", "property": "vacancy", "of": {"defect": "B vacancy", "charge": 0}, "method": {"name": "r²SCAN supercell, relaxed in a fixed cell", "program": "dft", "known_error": "In 25 pure metals the vacancy's energy was 0.3 eV from the measured one on average and up to 1.1 eV off; no alloy or metallic compound was checked, and of magnetic compounds only two oxides, whose O vacancies were 0.3 and 0.9 eV too high."}, "notes": ["It is in a supercell of 70 atoms that repeats every 9.3 Å."], "structure": {"cell": {"a": 3.022, "b": 17.645, "c": 2.921}, "sites": [["Ru", "2a", 0, 0, 0], ["Ru", "4i", 0, 0.1749, 0], ["Al", "4j", 0, 0.4211, 0.5], ["B", "4j", 0, 0.2779, 0.5]], "relaxed_in": "r²SCAN", "starting_structure": "a calculated one from the Materials Project"}, "values": {"formation_energy_with_its_atom_put_in_its_element_eV": -1.2, "the_same_with_no_atom_moved_eV": -0.88, "element_as": "α-rhombohedral B (space group R-3m)", "change_of_net_moment_muB": 0.0}, "ground_state": {"method": "r²SCAN", "program": "dft", "energy_above_hull_meV_per_atom": 81, "magnetic_order": "none"}, "notes_on_the_results": {"notes": ["Since its energy is below zero, the perfect crystal would give up some B to the element. The energy with no atom moved is rough, since it adds the gain by relaxing as found on the relaxation's coarser k-points.", "Relaxing moves the nearest atoms: 2 B by 0.11 Å inwards.", "The final run's finer k-points lowered the vacancy's energy by 0.09 eV, which is included. A learned potential (PET-OMat) gave DFT its first guess, and found no other low minimum by pushing the atoms around this vacancy."]}, "run_times": {"this_property": ["The learned potential PET-OMat, relaxations of a supercell with a vacancy (69 atoms, 1 defect position): 32 s on 16 vCPUs (AMD EPYC).", "r²SCAN relaxation in a fixed cell, 2 runs (3×3×3 k-mesh, 4 steps): 46 s (69 atoms) and 53 s (70 atoms) on 16 vCPUs (AMD EPYC).", "r²SCAN single point, 5 runs: from 26 s (7 atoms, 2,100 k-points) to 4.4 min (69 atoms, 210 k-points) on 16 vCPUs (AMD EPYC), summing to 8.6 min.", "r²SCAN single point (7 atoms, 270 k-points): 15 s on 4 vCPUs (Intel Xeon).", "Together these used 2.9 vCPU-hours.", "Its runs, timed or not, include those on the perfect crystal, but not any shared ones behind its element's energy."]}}